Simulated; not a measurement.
{"formula": "CsKZnI4", "space_group": "P2_1/m", "property": "electric field gradients and quadrupole couplings", "method": {"name": "r²SCAN+rVV10", "program": "dft", "known_error": "In our tests on 74 crystals, 83 quadrupole couplings of various elements lay typically 10% from the measured ones, and within 25% four times in five, though small ones can be far off."}, "notes": ["The gradients are for atoms at rest. Vzz is the tensor's principal value of largest size. A coupling is the size of eQVzz/h, for the isotope's tabulated quadrupole moment Q (Stone, IAEA, INDC(NDS)-0833, 2021). A site's number counts its element's sites in the structure's order.", "Spin–orbit coupling is left out, which can move the gradients at and beside I. In our tests it moved some heavy elements' by next to nothing, and Bi's in Bi₂Se₃ by over half.", "The remaining notes are on the crystal's structure and ground state.", "The gap of a halide in r²SCAN+rVV10 is typically 25 to 35% too narrow, by our tests.", "With spin–orbit coupling a gap in r²SCAN+rVV10 is usually too narrow, so it needn't be nearer the real one than the gap without."], "caution": "Some of these results are doubtful; see the notes after them.", "values": {"sites": {"Cs": {"Vzz_1e21_V_per_m2": 3.08, "asymmetry": 0.65, "isotope": "133Cs", "quadrupole_coupling_size_MHz": 0.255, "highest_NQR_line_MHz": 0.052}, "K": {"Vzz_1e21_V_per_m2": -0.81, "asymmetry": 0.77, "isotope": "39K", "quadrupole_coupling_size_MHz": 1.18, "highest_NQR_line_MHz": 0.647}, "Zn": {"Vzz_1e21_V_per_m2": -0.4, "asymmetry": 0.81, "isotope": "67Zn", "quadrupole_coupling_size_MHz": 1.18, "highest_NQR_line_MHz": 0.321}, "I1": {"Vzz_1e21_V_per_m2": 33.8, "asymmetry": 0.05, "Vzz_axis": "towards a neighbouring Zn", "isotope": "127I", "quadrupole_coupling_size_MHz": 563, "highest_NQR_line_MHz": 169}, "I2": {"Vzz_1e21_V_per_m2": 33.1, "asymmetry": 0.14, "Vzz_axis": "towards a neighbouring Zn", "isotope": "127I", "quadrupole_coupling_size_MHz": 551, "highest_NQR_line_MHz": 165}, "I3": {"Vzz_1e21_V_per_m2": 29.6, "asymmetry": 0.14, "Vzz_axis": "towards a neighbouring Zn", "isotope": "127I", "quadrupole_coupling_size_MHz": 493, "highest_NQR_line_MHz": 147}}}, "structure": {"cell": {"a": 7.286, "b": 8.125, "c": 10.764, "beta": 111.84}, "sites": [["Cs", "2e", 0.2141, 0.25, 0.4186], ["K", "2e", 0.3012, 0.25, 0.959], ["Zn", "2e", 0.685, 0.25, 0.796], ["I", "2e", 0.8912, 0.25, 0.6445], ["I", "2e", 0.8901, 0.25, 0.0527], ["I", "4f", 0.457, 0.5091, 0.7434]], "relaxed_in": "r²SCAN+rVV10", "starting_structure": "a calculated one from the Alexandria database"}, "ground_state": {"method": "r²SCAN+rVV10", "program": "dft", "energy_above_hull_meV_per_atom": 0, "magnetic_order": "none"}, "notes_on_the_results": {"notes": ["By Löwdin's projections, I1's p orbital along the axis of Vzz holds 1.72 electrons, and the two across it 1.90 each on average; I2's p orbital along the axis of Vzz holds 1.73 electrons, and the two across it 1.93 each on average; I3's p orbital along the axis of Vzz holds 1.75 electrons, and the two across it 1.89 each on average. These counts move charge from anions to cations, so they compare only between sites with like neighbours, and to about 0.03 electron. In our tests such counts followed large changes of a gradient, but not always those of about 10%.", "Where the asymmetry is near 1, Vzz's sign and axis say little."]}, "run_times": {"this_property": ["r²SCAN+rVV10 single point with electric field gradients (14 atoms, 72 k-points): 18 s on 16 vCPUs (Intel Xeon).", "r²SCAN+rVV10 single point (14 atoms, 72 k-points): 29 s on 16 vCPUs (Intel Xeon).", "Together these used 13 vCPU-minutes."]}}